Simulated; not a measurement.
{"formula": "C14H14O7Zn", "space_group": "P2_1", "property": "orbital make-up of the electronic states", "method": {"name": "r²SCAN+rVV10, with Löwdin's projections of the states", "program": "our DFT code", "known_error": "In our tests on 61 crystals, our DFT code and VASP agreed within 0.05 eV on a centre and 1 point on a share nine times in ten, but another choice of orbitals often changes a share by 10 to 60% of itself, and typically moves a centre by 0.1 eV, or by 0.3 for an early metal's d and 0.7 for a metal's p."}, "notes": ["Our DFT code projects the states on free atoms' orbitals, made orthogonal by Löwdin's method, and our own script averages over energy, so counts and shares are approximate.", "A shell's centre is the mean energy of the middle 80% of its filled states, over all its element's atoms, and its marks are the means around their 10% and 90% points. Its count includes its share of the bonds, so a formally empty shell has one too.", "What a shell has below the lowest energy that is counted, as in the 2s bands of N, O and F, is left out, so its count can be short.", "In our tests against measurement (in arXiv:1505.05245 and arXiv:2007.11150), r²SCAN put the d states of Zn and Cd 1.6 to 3.2 eV too high.", "Energies are from the valence-band top, and states are counted down to −12 eV, or −17 for Zn 3d. A shell may have gaps between its marks, so its centre is a mean and needn't be a level. Weight in a distant band can pull a mark far out, and the centre too.", "The shares of the highest filled and the lowest empty state are means over any states that are degenerate with them. Those within 0.3 eV can differ, since a flatter band nearby can outweigh that state.", "The rest of the states lies in shells that aren't named, such as most elements' outer s, or in no orbital, as between the atoms. Most metals' empty p shells aren't projected on, so their neighbours' counts and shares take in part of that weight.", "The remaining notes are on the crystal's structure and ground state.", "The gap in r²SCAN+rVV10 is typically 20 to 30% too narrow, by our tests."], "structure": {"cell": {"a": 5.956, "b": 7.099, "c": 15.706, "beta": 96.25}, "sites": [["Zn", "2a", 0.2161, -0.0194, 0.3415], ["H", "2a", -0.0267, 0.8518, 0.4564], ["H", "2a", 0.0275, 0.9156, 0.762], ["H", "2a", 0.1367, 0.9737, 0.066], ["H", "2a", 0.1394, 0.6827, 0.4442], ["H", "2a", 0.1768, 0.9887, 0.9117], ["H", "2a", 0.3163, 0.5355, 0.3229], ["H", "2a", 0.2895, 0.7927, 0.5991], ["H", "2a", 0.276, 0.9905, 0.6677], ["H", "2a", 0.3689, 0.4201, 0.6788], ["H", "2a", 0.345, 0.0242, 0.5624], ["H", "2a", 0.3575, 0.7265, 0.0019], ["H", "2a", 0.3873, 0.4114, 0.5798], ["H", "2a", 0.4091, 0.7153, 0.8446], ["H", "2a", 0.495, 0.3067, 0.8496], ["C", "2a", 0.0088, 0.9304, 0.8971], ["C", "2a", 0.0347, 0.423, 0.9488], ["C", "2a", 0.0741, 0.3917, 0.1858], ["C", "2a", 0.0673, 0.4308, 0.7941], ["C", "2a", 0.1212, 0.3925, 0.0347], ["C", "2a", 0.1661, 0.3919, 0.8832], ["C", "2a", 0.2517, 0.3446, 0.4224], ["C", "2a", 0.2919, 0.3135, 0.2029], ["C", "2a", 0.3437, 0.3171, 0.0531], ["C", "2a", 0.3872, 0.4035, 0.3501], ["C", "2a", 0.3907, 0.3266, 0.9015], ["C", "2a", 0.3648, 0.9292, 0.6172], ["C", "2a", 0.4257, 0.2777, 0.139], ["C", "2a", 0.4741, 0.2847, 0.9843], ["O", "2a", 0.0677, 0.7944, 0.4161], ["O", "2a", 0.1449, 0.9027, 0.2233], ["O", "2a", 0.1687, 0.1819, 0.4235], ["O", "2a", 0.1862, 0.4943, 0.7396], ["O", "2a", 0.2314, 0.4639, 0.4808], ["O", "2a", 0.3697, 0.2593, 0.2854], ["O", "2a", 0.4696, 0.3814, 0.6354]], "relaxed_in": "r²SCAN+rVV10", "starting_structure": "a measured one from the Crystallography Open Database"}, "values": {"filled_shells": {"Zn 3d": {"electrons_per_atom": 10.0, "centre_eV": -5.02, "lower_mark_eV": -6.6, "upper_mark_eV": -3.1}, "H 1s": {"electrons_per_atom": 0.6, "centre_eV": -6.24, "lower_mark_eV": -10.0, "upper_mark_eV": -3.4}, "C 2p": {"electrons_per_atom": 2.7, "centre_eV": -5.2, "lower_mark_eV": -9.7, "upper_mark_eV": -1.4}, "O 2p": {"electrons_per_atom": 4.8, "centre_eV": -4.58, "lower_mark_eV": -8.8, "upper_mark_eV": -1.6}}, "shares_within_0.3_eV_of_the_valence_band_top_percent": {"C 2p": 90, "O 2p": 8, "the rest": 1}, "shares_within_0.3_eV_of_the_conduction_band_bottom_percent": {"C 2p": 88, "O 2p": 7, "H 1s": 1, "the rest": 4}, "shares_of_the_highest_filled_state_percent": {"C 2p": 92, "O 2p": 6, "the rest": 1}, "shares_of_the_lowest_empty_state_percent": {"C 2p": 90, "O 2p": 5, "the rest": 4}}, "ground_state": {"method": "r²SCAN+rVV10", "program": "our DFT code", "energy_above_hull_meV_per_atom": 150, "magnetic_order": "none"}, "notes_on_the_results": {"notes": ["The remaining notes are on the crystal's structure and ground state.", "Its volume ends 6% smaller than in the measured structure from which it began. The calculation leaves out thermal and zero-point expansion."]}, "run_times": {"this_property": ["Our DFT code, r²SCAN+rVV10 single point with density of states (72 atoms, 60 k-points, 320-point k-mesh for the density of states): 5.0 min on 16 vCPUs (AMD EPYC)."]}}